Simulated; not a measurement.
{"formula": "Mg5GaSn", "space_group": "P4/mmm", "property": "orbital make-up of the electronic states", "method": {"name": "r²SCAN, with Löwdin's projections of the states", "program": "our DFT code", "known_error": "In our tests on 61 crystals, our DFT code and VASP agreed within 0.05 eV on a centre and 1 point on a share nine times in ten, but another choice of orbitals often changes a share by 10 to 60% of itself, and typically moves a centre by 0.1 eV, or by 0.3 for an early metal's d and 0.7 for a metal's p."}, "notes": ["Our DFT code projects the states on free atoms' orbitals, made orthogonal by Löwdin's method, and our own script averages over energy, so counts and shares are approximate.", "A shell's centre is the mean energy of the middle 80% of its filled states, over all its element's atoms, and its marks are the means around their 10% and 90% points. Its count includes its share of the bonds, so a formally empty shell has one too.", "Energies are from the Fermi level, and states are counted down to −17 eV. A shell may have gaps between its marks, so its centre is a mean and needn't be a level. Weight in a distant band can pull a mark far out, and the centre too.", "Densities of states are of both spins, and are converged to about 5%, except beside narrow peaks and in dips. Those at the Fermi level are averaged over about 0.1 eV, so beside a steep edge they take in its tail.", "These states are calculated without spin–orbit coupling, which would split Sn 5p."], "caution": "Some of these results are doubtful; see the notes after them.", "structure": {"cell": {"a": 4.644, "c": 7.151}, "sites": [["Mg", "1a", 0, 0, 0], ["Mg", "4i", 0, 0.5, 0.2882], ["Ga", "1b", 0, 0, 0.5], ["Sn", "1c", 0.5, 0.5, 0]], "relaxed_in": "r²SCAN", "starting_structure": "a calculated one from the Alexandria database"}, "values": {"filled_shells": {"Ga 4s": {"electrons_per_atom": 1.6, "centre_eV": -6.88, "lower_mark_eV": -8.1, "upper_mark_eV": -2.9}, "Ga 4p": {"electrons_per_atom": 4.1, "centre_eV": -2.58, "lower_mark_eV": -4.8, "upper_mark_eV": -0.8}, "Sn 5s": {"electrons_per_atom": 1.8, "centre_eV": -7.92, "lower_mark_eV": -9.2, "upper_mark_eV": -3.7}, "Sn 5p": {"electrons_per_atom": 4.3, "centre_eV": -3.0, "lower_mark_eV": -5.1, "upper_mark_eV": -1.1}}, "states_at_the_fermi_level_per_eV_per_atom": 0.26, "mean_states_per_eV_per_atom_in_ranges_from_the_fermi_level": {"−1.5 to 0 eV": 0.28, "−0.3 to 0 eV": 0.26, "0 to 0.3 eV": 0.27, "0 to 1.5 eV": 0.39}, "shares_at_the_fermi_level_percent": {"Sn 5p": 10, "Ga 4p": 8, "Ga 4s": 3, "Sn 5s": 2, "the rest": 78}, "states_at_the_fermi_level_per_eV_per_atom_of_its_element": {"Ga 4s": 0.055, "Ga 4p": 0.14, "Sn 5s": 0.031, "Sn 5p": 0.17}}, "ground_state": {"method": "r²SCAN", "program": "our DFT code", "energy_above_hull_meV_per_atom": 47, "magnetic_order": "none"}, "notes_on_the_results": {"notes": ["Within 1.5 eV of the Fermi level the density of states, per eV and atom and averaged over about 0.1 eV, is highest (0.50) at +1.40 eV. Within 1.5 eV of the Fermi level it is lowest (0.21) at −0.35 eV.", "The rest of the states lies in shells that aren't named, such as most elements' outer s, or in no orbital, as between the atoms. At the Fermi level it is so large that the named shells are a poor description. Most metals' empty p shells aren't projected on, so their neighbours' counts and shares take in part of that weight."]}, "run_times": {"this_property": ["Our DFT code, r²SCAN single point with density of states (7 atoms, 320 k-points, 1,764-point k-mesh for the density of states): 23 s on 4 vCPUs (AMD EPYC)."]}}